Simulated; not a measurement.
{"film": "amorphous InGaZnO₄ of low density (5.53 g/cm³)", "defect": "one added H", "method": "Plane-wave PAW DFT in VASP 6.6.1, with the potentials In_d, Ga_d_GW, Zn, O and H, at 450 eV, in a periodic amorphous cell of about 72 metal atoms, made self-consistent at the one k-point (¼, ¼, ¼). Each run begins with a rough one in PBEsol, which in a charged cell gives a BRMIX warning, as it starts from neutral atoms. Every run is a single point at a structure that r²SCAN relaxed in our DFT code, in a cell that a learned potential had quenched. A defect's structure is a minimum from a search about one site. It needn't be the lowest there, nor its charge the stable one. The cell has one defect for about 100 O, and a uniform background cancels any charge. Its O are matched to the perfect film's by the least movement, which also names any vacant site, and a distance from the defect is from the nearest of that site and its H. r²SCAN and LAK are meta-GGAs, and HSE06 is a screened hybrid. A quadrupole coupling, as NMR sees it, is C_Q = eQV_zz/h, where V_zz is the largest principal value in size of the electric field gradient at the nucleus, with the atoms at rest and no spin. η is that tensor's asymmetry, from 0 to 1, and near 1 the sign of C_Q means little. Q is 2.85783 for ²H, −25.58 for ¹⁷O, 772 for ¹¹⁵In, 107 for ⁷¹Ga and 122 for ⁶⁷Zn, in mb (Pyykkö, Mol. Phys. 116, 1328, 2018), the last good to 8%. The cores are frozen, so their polarisation is left out. The atoms described are any H, any hydroxyl's O, the nearest metal to any H on metal and, where electrons are trapped, the nearby metal or pair of metals whose spheres gain most s electrons in r²SCAN. Beside an H, those must also match the metals that hold the electrons in our DFT code. If that leaves no O or no metal, the most changed one is added, which is that within 4 Å whose 1s level the defect moves most, up or down. In, Ga and Zn count as bonded to O within 2.65, 2.35 and 2.5 Å, and to H within 2.45, 2.2 and 2.25, and H to O within 1.3.", "film's_making": "The film is modelled by 8 cubic, periodic and stoichiometric cells of 168 atoms, with no surface and no hydrogen of their own. A learned potential cooled each from a melt, at 10 K/ps from 1,900 to 700 K, in a swollen box that it then released, which left it less dense, with wider voids. r²SCAN relaxed the cells to zero pressure, though a cube keeps a shear stress of about 1 GPa, and aged them: it put a vacancy (neutral, and +2) or a proton at each O, or a hydride beside each metal atom, relaxed, undid that and relaxed again, and kept any form that was over 0.04 eV lower with no O–O or metal–metal bond. A wider search can still find lower ones. A sputtered or ALD film isn't made so, and its structure may differ.", "known_errors": "Against PySCF's r²SCAN with all electrons in 11 small molecules, the gradients at In, Ga and Zn were on average 10 to 12% too small with the usual potentials, and 2 to 4% with semicore ones, which free the next s and p shells. With either they were about 4% too small at O, and 3% too large at H. In four cells of amorphous InGaZnO₄, semicore potentials raised In's by 10%, Ga's by 9% and Zn's by 4%. No value here is corrected for that. In five defects' cells with the usual potentials, a cutoff of 600 eV or four k-points moved an element's in r²SCAN by under 1% on average. No larger cell was tried, and no second code has repeated a film.", "lab_check": "Against seven measured couplings of Zn, Ga and O in crystalline oxides and hydroxides, r²SCAN's median miss was 20%, which misses our bar of 15%, LAK's 20% and HSE06's 18%. r²SCAN's were 20 to 26% too small at three Ga, 43% at the one Zn, and up to 17% too large at three O. With semicore potentials, which we tried afterwards, its median miss was 18%. We found none at In or H, or in a film.", "series": "Quadrupole couplings: added H atoms in amorphous InGaZnO₄ of low density (5.53 g/cm³)", "cell": {"name": "cell 7, site 136", "atoms_with_no_defect": "In24 Ga24 Zn24 O96", "side_Å": 13.14, "film's_density_g/cm³": 5.53}, "charge": "−1", "hydrogen_is": "H on metal", "atoms_within_4_Å_of_the_defect_or_described_below,_by_their_numbers_in_this_cell,_xyz_in_Å": "H 168: 0.00 0.00 0.00; Zn 54: 0.99 1.33 0.00; In 16: -0.89 -1.11 -1.19; O 163: 0.20 2.17 1.66; O 108: -1.42 -0.46 2.46; O 128: 0.22 -0.52 -2.82; O 101: -0.23 -2.87 -0.26; O 154: 2.81 0.82 0.04; O 136: -2.02 2.05 -0.70; O 148: 2.13 -1.62 1.30; O 130: -2.87 -0.73 -0.55; Ga 38: -0.18 0.89 2.95; O 153: 0.78 2.75 -1.35; Ga 29: 1.47 -3.01 0.28; Zn 57: -1.67 2.81 1.07; Ga 45: 3.49 -0.88 0.00; Zn 62: -3.22 -0.11 1.66; Ga 31: -0.93 2.96 -1.91; O 167: 2.73 -2.40 -0.94; Ga 42: 1.64 -1.52 3.06; O 113: 1.24 0.08 3.69", "about_this_form": ["This form came from a search for H on metal, which usually isn't the lowest at this charge: in r²SCAN a hydroxyl beside a metal–metal bond is often lower."], "nuclei": [{"nucleus": "²H of atom 168", "is": "an H on metal", "neighbours_(and_how_many_O_each_metal_has)": "Zn at 1.65 Å (3 O), In at 1.85 Å (4 O); nearest O at 2.74 and 2.88 Å", "C_Q_MHz": {"r²SCAN": 0.078, "LAK": 0.081, "HSE06": 0.081}, "η": {"r²SCAN": 0.18, "LAK": 0.17, "HSE06": 0.18}}, {"nucleus": "¹⁷O of atom 128", "is": "the most changed O within 4 Å", "neighbours_(and_how_many_O_each_metal_has)": "Ga at 1.85 Å (4 O), Zn at 2.00 Å (4 O), In at 2.06 Å (4 O)", "from_the_defect_Å": 2.88, "in_the_perfect_film": "Ga at 1.88 Å (4 O), In at 2.01 Å (4 O), Zn at 2.05 Å (4 O)", "moved_from_there_Å": 0.08, "in_the_perfect_film_in_r²SCAN": {"C_Q_MHz": -4.69, "η": 0.98}, "C_Q_MHz": {"r²SCAN": 4.61, "LAK": 4.31, "HSE06": 4.8}, "η": {"r²SCAN": 0.44, "LAK": 0.41, "HSE06": 0.48}}, {"nucleus": "⁶⁷Zn of atom 54", "is": "the nearest metal to an H on metal", "neighbours": "O at 1.89, 1.97 and 2.02 Å; H at 1.65 Å; nearest metal Ga at 3.16 Å", "from_the_defect_Å": 1.65, "in_the_perfect_film": "O at 1.90, 1.94, 1.96 and 2.16 Å; nearest metal Zn at 2.79 Å", "moved_from_there_Å": 0.87, "in_the_perfect_film_in_r²SCAN": {"C_Q_MHz": 31.7, "η": 0.5}, "C_Q_MHz": {"r²SCAN": 14.6, "LAK": 14.7, "HSE06": 15.0}, "η": {"r²SCAN": 0.72, "LAK": 0.71, "HSE06": 0.73}}], "other_atoms_within_4_Å": {"columns": "the atom (and its neighbours), its distance from the defect in Å, C_Q in MHz in the perfect film in r²SCAN, the same here in r²SCAN, LAK and HSE06, and η here in r²SCAN", "rows": ["In 16 (4 O and 1 H, was 4 O) 1.85 319 134 133 140 0.54", "O 163 (GaZn3) 2.74 -2.93 -2.31 -2.26 -2.38 0.51", "O 108 (Ga2Zn) 2.88 5.07 5.56 5.24 5.73 0.50", "O 101 (InGaZn) 2.89 5.32 5.11 4.65 5.35 0.53", "O 154 (GaZn2) 2.93 5.33 4.48 4.11 4.68 0.24", "O 136 (InGaZn) 2.96 4.39 5.34 5.02 5.51 0.56", "O 148 (Ga3, was Ga3Zn) 2.98 3.20 4.72 4.45 4.89 0.11", "O 130 (In3Zn, was In3) 3.01 3.36 1.17 1.03 1.33 0.91", "Ga 38 (4 O) 3.09 -15.4 -14.6 -14.4 -15.2 0.58", "O 153 (InGaZn) 3.16 5.39 5.10 4.69 5.34 0.62", "Ga 29 (4 O) 3.36 18.5 -17.6 -17.6 -18.4 0.91", "Zn 57 (4 O) 3.44 20.2 18.5 19.0 19.1 0.56", "Ga 45 (5 O) 3.60 13.7 8.3 8.3 8.6 0.87", "Zn 62 (5 O, was 4 O) 3.63 -26.4 -25.7 -26.2 -26.4 0.53", "Ga 31 (4 O) 3.64 14.0 15.2 15.3 15.5 0.35", "O 167 (Ga3) 3.75 4.69 4.69 4.28 4.94 0.41", "Ga 42 (4 O) 3.79 -24.4 -23.2 -23.0 -24.3 0.30", "O 113 (Ga2) 3.89 5.01 4.95 4.60 5.14 0.89"]}, "run_times": ["r²SCAN ground state, with core levels and field gradients, in VASP, 2 runs (168 to 169 atoms): 681 to 844 s each on 16 vCPUs (Intel Xeon).", "LAK ground state, with core levels and field gradients, in VASP (169 atoms): 1,054 s on 16 vCPUs (AMD EPYC).", "HSE06 ground state, with core levels and field gradients, in VASP (169 atoms): 4,350 s on 16 vCPUs (AMD EPYC)."]}